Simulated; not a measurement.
{"formula": "Tm5Ir3", "space_group": "P4/ncc", "property": "orbital make-up of the electronic states", "method": {"name": "r²SCAN, with Löwdin's projections of the states", "program": "our DFT code", "known_error": "In our tests on 61 crystals, our DFT code and VASP agreed within 0.05 eV on a centre and 1 point on a share nine times in ten, but another choice of orbitals often changes a share by 10 to 60% of itself, and typically moves a centre by 0.1 eV, or by 0.3 for an early metal's d and 0.7 for a metal's p."}, "notes": ["Our DFT code projects the states on free atoms' orbitals, made orthogonal by Löwdin's method, and our own script averages over energy, so counts and shares are approximate.", "A shell's centre is the mean energy of the middle 80% of its filled states, over all its element's atoms, and its marks are the means around their 10% and 90% points. Its count includes its share of the bonds, so a formally empty shell has one too.", "Energies are from the Fermi level, and states are counted down to −12 eV, or −17 for Tm 5d. A shell may have gaps between its marks, so its centre is a mean and needn't be a level. Weight in a distant band can pull a mark far out, and the centre too.", "Densities of states are of both spins, and are converged to about 5%, except beside narrow peaks and in dips. Those at the Fermi level are averaged over about 0.1 eV, so beside a steep edge they take in its tail.", "The rest of the states lies in shells that aren't named, such as most elements' outer s, or in no orbital, as between the atoms. Most metals' empty p shells aren't projected on, so their neighbours' counts and shares take in part of that weight.", "The d shell of Tm is wide enough to take in part of the neighbours' states, so its weight in the filled states and at the Fermi level can be too high.", "These states are calculated without spin–orbit coupling, which would split Ir 5d.", "The remaining notes are on the crystal's structure and ground state.", "Tm is calculated as trivalent, with its 4f electrons held in the core, so their moment and levels are left out. Its PAW file is pslibrary's, regenerated with an added f projector that was set by agreement with VASP.", "The ground state's values with spin–orbit coupling are our DFT code's without it, plus the changes that VASP finds in r²SCAN, since our DFT code can't add it with our PAW files that hold 4f electrons in the core."], "caution": "The crystal's structure or ground state is in some doubt; see the notes after the results.", "values": {"filled_shells": {"Tm 5d": {"electrons_per_atom": 2.0, "centre_eV": -2.67, "lower_mark_eV": -4.3, "upper_mark_eV": -0.5}, "Ir 5d": {"electrons_per_atom": 8.1, "centre_eV": -2.82, "lower_mark_eV": -3.8, "upper_mark_eV": -1.9}}, "states_at_the_fermi_level_per_eV_per_atom": 0.56, "mean_states_per_eV_per_atom_in_ranges_from_the_fermi_level": {"−1.5 to 0 eV": 0.41, "−0.3 to 0 eV": 0.44, "0 to 0.3 eV": 0.76, "0 to 1.5 eV": 0.78}, "shares_at_the_fermi_level_percent": {"Tm 5d": 66, "Ir 5d": 12, "the rest": 22}, "states_at_the_fermi_level_per_eV_per_atom_of_its_element": {"Tm 5d": 0.59, "Ir 5d": 0.18}}, "structure": {"origin_choice": 2, "cell": {"a": 10.653, "c": 6.265}, "sites": [["Tm", "4b", 0.75, 0.25, 0], ["Tm", "16g", 0.0416, 0.162, 0.1177], ["Ir", "4c", 0.25, 0.25, 0.3704], ["Ir", "8f", 0.0967, 0.9033, 0.25]], "relaxed_in": "r²SCAN", "starting_structure": "a calculated one from the Materials Project"}, "ground_state": {"method": "r²SCAN", "program": "our DFT code", "energy_above_hull_meV_per_atom": 0, "magnetic_order_without_4f_moments": "none"}, "notes_on_the_results": {"notes": ["Within 1.5 eV of the Fermi level the density of states, per eV and atom and averaged over about 0.1 eV, is highest (0.95) at +1.25 eV. Within 1.5 eV of the Fermi level it is lowest (0.33) at −1.25 eV.", "The remaining notes are on the crystal's structure and ground state.", "Learned potentials relaxed some other structures of this formula and put them higher, and DFT didn't calculate them, so one may still be lower."]}, "run_times": {"this_property": ["Our DFT code, r²SCAN single point with density of states (32 atoms, 96 k-points, 539-point k-mesh for the density of states): 2.4 min on 16 vCPUs (Intel Xeon)."]}}